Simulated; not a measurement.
{"title": "On CaF₂(111), one Ca atom takes 1 HCOO in exchange for the surface's halide", "sort": "ligand exchange", "process": "A model of a step in thermal atomic layer etching. Materials and reagents are varied systematically, so this pair needn't be a known or workable etch.", "surface": "CaF₂(111). The reacting atom is one of the top Ca atoms, chosen for its low coordination. It starts with 7 F as neighbours, of which no F is terminal.", "notation": "Each energy is that of its equation's right side less the left, so it's negative where energy is released. What isn't in square brackets is a gas.", "series": [{"series": "On fluorides and fluorinated surfaces, a metal atom takes 1 HCOO in exchange for the surface's halide", "what_changes": "the surface", "here": "CaF₂(111)"}, {"series": "On the (111) face of a fluorite difluoride, a metal atom takes 1 HCOO in exchange for the surface's halide", "what_changes": "the compound", "here": "CaF₂"}, {"series": "On CaF₂(111), one Ca atom takes 1 of an anionic ligand in exchange for the surface's halide", "what_changes": "the ligand", "here": "HCOO"}, {"series": "On CaF₂(111), one Ca atom takes one HCOO after another", "what_changes": "their number", "here": 1}], "method": {"slab": "The slab was cut from the crystal, at r²SCAN+rVV10's lattice, as a stoichiometric and nonpolar one whose ending the learned potential PET-MAD chose. Both its sides were relaxed in r²SCAN+rVV10 before its lowest atoms were held. For this record DFT relaxed all but the 24 held atoms of the slab's 108 (Ca₃₆F₇₂), in a periodic cell of 13.27 by 13.27 Å at 60° (1.52 nm²) that is 27.5 Å high.", "dft": "Plane-wave PAW DFT in our DFT code, with a cutoff of 570 eV (around which the plane waves fade out), the Γ point alone, Gaussian smearing of 0.02 eV and a dipole correction. Each gas is one molecule in a box, at the same cutoff. Structures were converged on r²SCAN+rVV10's own forces, to 0.03 eV/Å unless a doubt says otherwise, by our optimiser, in which a learned potential only chooses the next point. Each energy is then a single point with a search for lower electronic states, magnetic ones included. The values in HSE06-D3(BJ), rev-vdW-DF2, RPBE and ωB97M-V are such single points on r²SCAN+rVV10's structures, and not those methods' own minima or saddles. RPBE has no dispersion term, so can put a state that dispersion binds, as it does a large adsorbed molecule, far too high.", "search": "Each changed surface was searched with the potential PET-MAD-S 1.6, learned from r²SCAN without spin, with D3(BJ) added, in 144 to 480 relaxations from random starts, short hot dynamics, ligands placed anew and hops of anions. Only forms in which every ligand is whole and bonded to the reacting atom, and no other metal atom has moved by over 1.6 Å, were counted. Those counts include a deeper search, from new starts and with more moves of anions, for the surface without its Ca atom and 2 F. The vacancy was also searched without the limit on moves, which gained 0.1 eV at most. Molecules' shapes and spins were searched with the learned potential OrbMol-v2. DFT relaxed the lowest one or few of each, and its own lowest is given. A lower form may exist.", "crystal": "The bulk crystal is CaF₂ in the space group Fm-3m, relaxed in r²SCAN+rVV10, with a 7×7×7 mesh of k-points."}, "known_errors": ["This sort missed our check against the temperatures at which chlorosilanes and TiCl₄ begin to etch fluoride powders, which tests only an order. Over 17 cases, the energy of an atom's whole removal from one flat face in r²SCAN+rVV10 put 28 of 38 like pairs (74%) in the measured order, where the mark was 75% and chance gives 50%. Those cases rest on seven slabs, and no other ligand or sort of surface was tested.", "A search with twice the effort and another seed led DFT to a form of one of the changed surfaces over 0.1 eV lower in 11 of 46 repeated cases (by up to 1.33 eV). Those repeats were made without any deeper search. On halides, slabs with 1.5 to 2.1 times the atoms changed 12 cases' energies by 0.076 eV on average (2.1% of their mean size), and by at most 0.22. VASP, on the same structures and where it found the same total moments, changed 26 cases' energies by 0.035 eV on average (1.3% of their mean size), and by at most 0.18. A finer k-mesh changed 24 cases' energies by 0.007 eV on average (0.2% of their mean size), and by at most 0.08.", "With two or more ligands on the atom, one search alone can miss a far lower form. ", "Molecules and crystals passed our check of the changes between like cases, against measured or tabulated enthalpies, which include the vibrations that these energies lack. r²SCAN+rVV10's mean errors, with their shares of the enthalpies' mean size, were 0.17 eV (5%) for 19 sublimations of halides, 0.10 eV (9%) for 13 gaseous dimers and adducts, 0.31 eV (33%) for 9 gas reactions that each exchange two to four F for Cl (half of it from InF₃ alone) and 0.33 eV (35%) for 4 reactions that form gaseous acetylacetonates. In the first two groups its values mostly lie above the enthalpies. On r²SCAN+rVV10's structures the four shares were 4, 8, 50 and 52% in HSE06-D3(BJ); 11, 10, 39 and 46% in rev-vdW-DF2; 43, 42, 41 and 53% in RPBE; 4, 5, 35 and 24% in ωB97M-V.", "Energies are electronic ones, extrapolated to no smearing, with no zero-point, thermal or entropy terms and no spin–orbit coupling. They hold for this slab and coverage, and the slab's size wasn't varied for this case.", "These are differences between minima. No barrier was calculated, nor any decomposition of the ligands, and each gas is the one written molecule, though some would condense or form larger ones."], "values": [{"quantity": "energy to take up the last ligand from its acid", "definition": "[the starting surface] + HCOOH → [the surface with 1 HCOO on its Ca atom and 1 F fewer] + HF", "eV": {"r²SCAN+rVV10": 0.13, "HSE06-D3(BJ)": 0.06, "rev-vdW-DF2": 0.18, "RPBE": 0.43, "ωB97M-V": 0.13}, "agreement": "The 4 methods with dispersion agree on the sign, and span 0.12 eV, or 92% of r²SCAN+rVV10's value. RPBE, without dispersion, has the same sign as r²SCAN+rVV10."}, {"quantity": "energy for the atom to leave with its ligands", "definition": "[the surface with 1 HCOO on its Ca atom and 1 F fewer] → [the surface without its Ca atom and 2 F] + CaF(HCOO)", "eV": {"r²SCAN+rVV10": 5.98, "HSE06-D3(BJ)": 5.93, "rev-vdW-DF2": 5.38, "RPBE": 4.02, "ωB97M-V": 6.07}, "agreement": "The 4 methods with dispersion agree on the sign, and span 0.69 eV, or 12% of r²SCAN+rVV10's value. RPBE, without dispersion, has the same sign as r²SCAN+rVV10."}, {"quantity": "energy for the atom to leave as its plain halide", "definition": "[the starting surface] → [the surface without its Ca atom and 2 F] + CaF₂", "eV": {"r²SCAN+rVV10": 6.55, "HSE06-D3(BJ)": 6.46, "rev-vdW-DF2": 5.92, "RPBE": 4.75, "ωB97M-V": 6.66}, "agreement": "The 4 methods with dispersion agree on the sign, and span 0.74 eV, or 11% of r²SCAN+rVV10's value. RPBE, without dispersion, has the same sign as r²SCAN+rVV10."}, {"quantity": "energy of the whole removal from this site", "definition": "[the starting surface] + HCOOH → [the surface without its Ca atom and 2 F] + CaF(HCOO) + HF", "eV": {"r²SCAN+rVV10": 6.12, "HSE06-D3(BJ)": 6.0, "rev-vdW-DF2": 5.56, "RPBE": 4.45, "ωB97M-V": 6.19}, "agreement": "The 4 methods with dispersion agree on the sign, and span 0.63 eV, or 10% of r²SCAN+rVV10's value. RPBE, without dispersion, has the same sign as r²SCAN+rVV10."}, {"quantity": "energy of the whole removal from the bulk crystal", "definition": "[one Ca atom's share of the bulk crystal] + HCOOH → CaF(HCOO) + HF", "eV": {"r²SCAN+rVV10": 4.18, "HSE06-D3(BJ)": 4.11, "rev-vdW-DF2": 3.77, "RPBE": 2.9, "ωB97M-V": 4.13}, "agreement": "The 4 methods with dispersion agree on the sign, and span 0.41 eV, or 10% of r²SCAN+rVV10's value. RPBE, without dispersion, has the same sign as r²SCAN+rVV10."}], "states": {"about": "All of these are r²SCAN+rVV10's, unless a key names another method. An atom's number is its place in the cell, and a bonded neighbour is any atom within about 1.3 times the sum of the covalent radii. A slab's gap and edges are those of the whole thin slab at its k-points, surface states and underside included, so they aren't the material's own. Where a molecule has no bound empty level, its LUMO is a state of its box. The dipole is the whole cell's, and is positive where its positive end is on top. Numbers differ from state to state. Positions are those of the reacting atom, its ligands and their bonded neighbours, or of the atoms around a vacancy, with the vacuum along +z.", "each": [{"state": "the starting surface", "formula": "Ca₃₆F₇₂", "bonded_neighbours_Å": {"Ca16": "F64 2.33, F96 2.35, F65 2.35, F86 2.35, F84 2.35, F67 2.35, F87 2.35"}, "bonds_that_tie_it_to_the_surface_Å": {"Ca16": [2.33, 2.35, 2.35, 2.35, 2.35, 2.35, 2.35]}, "bader_charges_e": {"Ca16": 1.7}, "gap_eV": {"r²SCAN+rVV10": 7.54, "HSE06-D3(BJ)": 8.63}, "band_edges_from_the_vacuum_eV": {"r²SCAN+rVV10": {"highest_filled": -8.5, "lowest_empty": -0.96}, "HSE06-D3(BJ)": {"highest_filled": -9.56, "lowest_empty": -0.93}}, "dipole_e_Å": 0.03, "positions_Å": "Ca16 9.95 9.58 13.05; F64 9.95 9.58 10.71; F65 7.74 9.58 12.25; F67 11.06 7.66 12.26; F84 11.06 11.49 12.26; F86 8.85 7.66 13.84; F87 12.16 9.58 13.84; F96 8.85 11.49 13.85"}, {"state": "the surface with 1 HCOO on its Ca atom and 1 F fewer", "formula": "Ca₃₆CHO₂F₇₁", "other_starts_relaxed_by_dft_lie_higher_by_eV": [0.0, 0.0], "bonded_neighbours_Å": {"Ca16": "F67 2.29, F87 2.32, F86 2.32, F95 2.35, F65 2.35, F64 2.38, O108 2.36, C109 3.09"}, "bonds_that_tie_it_to_the_surface_Å": {"Ca16": [2.29, 2.32, 2.32, 2.35, 2.35, 2.38]}, "ligands'_bonds_to_metal_atoms_Å": ["HCOO: O108–Ca16 2.36, O110–Ca33 2.44, O110–Ca36 2.44"], "rise_from_its_starting_place_Å": 0.06, "bader_charges_e": {"Ca16": 1.68, "O108": -1.27, "O110": -1.34, "sum over the ligands": -0.85}, "gap_eV": {"r²SCAN+rVV10": 6.08, "HSE06-D3(BJ)": 7.07}, "band_edges_from_the_vacuum_eV": {"r²SCAN+rVV10": {"highest_filled": -7.14, "lowest_empty": -1.06}, "HSE06-D3(BJ)": {"highest_filled": -8.07, "lowest_empty": -1.0}}, "dipole_e_Å": -0.07, "positions_Å": "Ca16 10.03 9.43 13.10; Ca33 9.95 13.49 13.05; Ca36 6.56 11.53 13.05; F64 9.97 9.54 10.72; F65 7.82 9.68 12.36; F67 11.10 7.59 12.25; F86 8.84 7.56 13.79; F87 12.25 9.53 13.78; F95 10.93 11.48 12.35; O108 9.59 10.19 15.29; C109 8.98 11.26 15.36; O110 8.58 11.95 14.35; H111 8.74 11.67 16.36"}, {"state": "HCOOH", "formula": "CH₂O₂", "bonded_neighbours_Å": {"H1": "O2 0.97"}, "bader_charges_e": {"H1": 0.59, "O4": -1.21}}, {"state": "HF", "formula": "HF", "bonded_neighbours_Å": {"H1": "F2 0.92"}, "bader_charges_e": {"H1": 0.72, "F2": -0.72}}, {"state": "the surface without its Ca atom and 2 F", "formula": "Ca₃₅F₇₀", "other_starts_relaxed_by_dft_lie_higher_by_eV": [0.26, 0.45], "bonded_neighbours_Å": {"F64": "Ca30 2.25, Ca35 2.25, Ca14 2.38", "F63": "Ca14 2.24, Ca31 2.25, Ca15 2.25", "F66": "Ca21 2.21, Ca23 2.29, Ca15 2.33", "F83": "Ca32 2.21, Ca33 2.29, Ca31 2.33", "F93": "Ca33 2.21, Ca23 2.21", "Ca23": "F93 2.21, F66 2.29, F84 2.37, F37 2.38, F44 2.39, F48 2.43, F86 2.49", "Ca33": "F93 2.21, F83 2.29, F85 2.37, F72 2.38, F44 2.39, F70 2.43, F92 2.49", "Ca35": "F71 2.22, F64 2.25, F74 2.26, F87 2.30, F78 2.31, F90 2.33"}, "gap_eV": {"r²SCAN+rVV10": 6.36, "HSE06-D3(BJ)": 7.39}, "dipole_e_Å": 0.2, "positions_Å": "Ca23 -0.04 7.70 13.10; Ca33 -0.04 11.45 13.10; Ca35 6.43 11.42 12.96; F63 9.95 9.58 10.56; F64 7.56 9.57 12.35; F66 -2.18 7.48 12.32; F83 -2.18 11.68 12.31; F93 -0.58 9.58 14.14"}, {"state": "CaF(HCOO)", "formula": "CaCHO₂F", "bonded_neighbours_Å": {"Ca1": "F2 1.97, O5 2.29, O3 2.29, C4 2.60"}, "bader_charges_e": {"Ca1": 1.65, "F2": -0.82, "O3": -1.29, "O5": -1.29}, "homo_lumo_gap_eV": {"r²SCAN+rVV10": 5.85, "HSE06-D3(BJ)": 6.54}, "positions_Å": "Ca1 9.41 7.57 8.06; F2 10.68 7.21 9.52; O3 7.37 6.89 7.27; C4 7.03 8.11 7.17; O5 7.78 9.08 7.47; H6 6.01 8.33 6.80"}, {"state": "CaF₂", "formula": "CaF₂", "bonded_neighbours_Å": {"Ca1": "F3 1.98, F2 1.98"}, "bader_charges_e": {"Ca1": 1.65, "F3": -0.82}}]}, "run_times": ["r²SCAN+rVV10 relaxation in our DFT code, with the learned potential PET-MAD choosing the steps, 10 runs (105 to 111 atoms): 29 to 120 s each on 16 vCPUs (AMD EPYC, Intel Xeon).", "r²SCAN+rVV10 single point in our DFT code, with a search for lower electronic states, 10 runs (105 to 111 atoms): 48 to 238 s each on 16 vCPUs (AMD EPYC, AMD EPYC 9755, Intel Xeon, Intel Xeon 6975P-C).", "search for low forms with the learned potential PET-MAD and D3(BJ), 5 runs (105 to 111 atoms): 1,657 to 3,940 s each on 16 vCPUs (AMD EPYC).", "search for low forms with the learned potential PET-MAD and D3(BJ) (108 atoms): 2,636 s on 32 vCPUs (AMD EPYC).", "rev-vdW-DF2 single point in our DFT code, with a search for lower electronic states, 4 runs (105 to 111 atoms): 33 to 172 s each on 16 vCPUs (AMD EPYC, Intel Xeon).", "RPBE single point in our DFT code, with a search for lower electronic states, 4 runs (105 to 111 atoms): 28 to 36 s each on 16 vCPUs (AMD EPYC).", "HSE06-D3(BJ) single point in our DFT code, with a search for lower electronic states, 2 runs (108 to 111 atoms): 13 to 19 s each on one H100.", "ωB97M-V single point in our DFT code, with a search for lower electronic states, 3 runs (105 to 108 atoms): 31 to 35 s each on one H200.", "ωB97M-V single point in our DFT code, with a search for lower electronic states (111 atoms): 43 s on one H100.", "search for a molecule's low forms with the learned potential OrbMol-v2, 4 runs (2 to 6 atoms): 8 to 20 s each on 8 vCPUs (AMD EPYC, Intel Xeon).", "r²SCAN+rVV10 relaxation of a molecule in our DFT code, with the learned potential OrbMol-v2 choosing the steps, 4 runs (2 to 6 atoms): 12 to 30 s each on 16 vCPUs (AMD EPYC).", "r²SCAN+rVV10 single point of a molecule in our DFT code, with a search for lower electronic states, 4 runs (2 to 6 atoms): 32 to 57 s each on 8 vCPUs (AMD EPYC, AMD EPYC 9755).", "rev-vdW-DF2 single point of a molecule in our DFT code, with a search for lower electronic states, 4 runs (2 to 6 atoms): 18 to 31 s each on 8 vCPUs (AMD EPYC).", "RPBE single point of a molecule in our DFT code, with a search for lower electronic states, 4 runs (2 to 6 atoms): 9 to 18 s each on 8 vCPUs (AMD EPYC).", "HSE06-D3(BJ) single point of a molecule in our DFT code, with a search for lower electronic states, 3 runs (2 to 5 atoms): 19 to 28 s each on 8 vCPUs (AMD EPYC).", "ωB97M-V single point of a molecule in our DFT code, with a search for lower electronic states, 3 runs (2 to 5 atoms): 57 to 72 s each on 8 vCPUs (AMD EPYC).", "HSE06-D3(BJ) single point in our DFT code, with a search for lower electronic states, 2 runs (105 atoms): 15 to 19 s each on one H200.", "HSE06-D3(BJ) single point of a molecule in our DFT code, with a search for lower electronic states (6 atoms): 72 s on 16 vCPUs (AMD EPYC).", "ωB97M-V single point of a molecule in our DFT code, with a search for lower electronic states (6 atoms): 154 s on 16 vCPUs (Intel Xeon).", "r²SCAN+rVV10 single point of the bulk crystal in our DFT code, with a search for lower electronic states (3 atoms): 4 s on 16 vCPUs (AMD EPYC).", "rev-vdW-DF2 single point of the bulk crystal in our DFT code, with a search for lower electronic states (3 atoms): 3 s on 16 vCPUs (AMD EPYC).", "RPBE single point of the bulk crystal in our DFT code, with a search for lower electronic states (3 atoms): 4 s on 16 vCPUs (AMD EPYC).", "HSE06-D3(BJ) single point of the bulk crystal in our DFT code, with a search for lower electronic states (3 atoms): 34 s on 16 vCPUs (AMD EPYC).", "ωB97M-V single point of the bulk crystal in our DFT code, with a search for lower electronic states (3 atoms): 17 s on one H200."]}